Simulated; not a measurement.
{"formula": "Mg3Fe3(PO4)4", "space_group": "P1", "property": "orbital make-up of the electronic states", "method": {"name": "r²SCAN+U (U = 2.5 eV on Fe), with Löwdin's projections of the states", "program": "our DFT code", "known_error": "In our tests on eleven compounds of Cr to Ni, VASP's U, which acts on other orbitals than our DFT code's, gave the d states 1 to 9 points more of the valence edge, in one made the lowest empty state another band's, and moved the d states' centre up by up to 0.4 eV and the anion's p down by up to 0.6 in the five where those were compared, while another choice of orbitals often changes a share by 10 to 60% of itself."}, "notes": ["Our DFT code projects the states on free atoms' orbitals, made orthogonal by Löwdin's method, and our own script averages over energy, so counts and shares are approximate.", "A shell's centre is the mean energy of the middle 80% of its filled states, over all its element's atoms, and its marks are the means around their 10% and 90% points. Its count includes its share of the bonds, so a formally empty shell has one too.", "What a shell has below the lowest energy that is counted, as in the 2s bands of N, O and F, is left out, so its count can be short.", "Energies are from the valence-band top, and states are counted down to −12 eV. A shell may have gaps between its marks, so its centre is a mean and needn't be a level. Weight in a distant band can pull a mark far out, and the centre too.", "The U lowers the filled states of the shell that it acts on and raises the empty ones, so these figures depend on its size.", "The shares of the highest filled and the lowest empty state are means over any states that are degenerate with them. Those within 0.3 eV can differ, since a flatter band nearby can outweigh that state.", "The rest of the states lies in shells that aren't named, such as most elements' outer s, or in no orbital, as between the atoms. At the lowest empty state it is so large that the named shells are a poor description. Most metals' empty p shells aren't projected on, so their neighbours' counts and shares take in part of that weight.", "The remaining notes are on the crystal's structure and ground state.", "In our tests on oxides, the gap in r²SCAN with a U missed measured ones by 0.5 eV on average, and was about as often too wide as too narrow.", "r²SCAN+U can choose the wrong magnetic order, or give one to a crystal that really has none."], "caution": "The crystal's structure or ground state is in some doubt; see the notes after the results.", "structure": {"cell": {"a": 5.141, "b": 7.62, "c": 8.31, "alpha": 90.2, "beta": 90.29, "gamma": 94.63}, "sites": [["Mg", "1a", 0, 0, 0], ["Mg", "1a", 0.0946, 0.1108, 0.6477], ["Mg", "1a", 0.503, 0.4981, 0.5016], ["Fe", "1a", 0.4134, 0.377, 0.1477], ["Fe", "1a", 0.5943, 0.6167, 0.8557], ["Fe", "1a", 0.9155, 0.8812, 0.3553], ["P", "1a", 0.0415, 0.6985, 0.6935], ["P", "1a", 0.4651, 0.7986, 0.1927], ["P", "1a", 0.5381, 0.1983, 0.8059], ["P", "1a", 0.9672, 0.2989, 0.3121], ["O", "1a", 0.0483, 0.2378, 0.1423], ["O", "1a", 0.0621, 0.8596, 0.5821], ["O", "1a", 0.1823, 0.4389, 0.3639], ["O", "1a", 0.2008, 0.8801, 0.1949], ["O", "1a", 0.3067, 0.6189, 0.6949], ["O", "1a", 0.3148, 0.0645, 0.8587], ["O", "1a", 0.4469, 0.2593, 0.6385], ["O", "1a", 0.4419, 0.6381, 0.0792], ["O", "1a", 0.5633, 0.3557, 0.9238], ["O", "1a", 0.5517, 0.7422, 0.363], ["O", "1a", 0.6812, 0.9345, 0.1361], ["O", "1a", 0.7001, 0.3762, 0.3096], ["O", "1a", 0.8011, 0.1165, 0.8016], ["O", "1a", 0.8254, 0.5621, 0.6365], ["O", "1a", 0.958, 0.7555, 0.8642], ["O", "1a", 0.9537, 0.1434, 0.4302]], "relaxed_in": "r²SCAN+U (U = 2.5 eV on Fe)", "starting_structure": "a calculated one from the Materials Project"}, "values": {"filled_shells": {"Fe 3d": {"electrons_per_atom": 6.2, "centre_eV": -3.35, "lower_mark_eV": -6.3, "upper_mark_eV": -0.4}, "P 3p": {"electrons_per_atom": 1.0, "centre_eV": -6.88, "lower_mark_eV": -7.8, "upper_mark_eV": -4.3}, "O 2p": {"electrons_per_atom": 5.2, "centre_eV": -4.66, "lower_mark_eV": -8.0, "upper_mark_eV": -2.3}}, "shares_within_0.3_eV_of_the_valence_band_top_percent": {"Fe 3d": 92, "O 2p": 6, "the rest": 1}, "shares_within_0.3_eV_of_the_conduction_band_bottom_percent": {"Fe 3d": 89, "O 2p": 4, "P 3p": 1, "the rest": 6}, "shares_of_the_highest_filled_state_percent": {"Fe 3d": 93, "O 2p": 7, "the rest": 1}, "shares_of_the_lowest_empty_state_percent": {"Fe 3d": 21, "O 2p": 2, "the rest": 77}, "other_spins_edge_below_the_valence_band_top_eV": 0.22, "other_spins_edge_above_the_conduction_band_bottom_eV": 0.01, "top_and_bottom_have_opposite_spins": true}, "ground_state": {"method": "r²SCAN+U", "program": "our DFT code", "energy_above_hull_meV_per_atom": 7, "magnetic_order": "ferrimagnetic", "kind_of_order_is_decided_in_this_method": false}, "notes_on_the_results": {"notes": ["The remaining notes are on the crystal's structure and ground state.", "The magnetic order is undecided, since the lowest states are too close to rank with confidence.", "The electrons with a U may settle in several states, and this is the lowest that a search found in this cell."]}, "run_times": {"this_property": ["Our DFT code, r²SCAN+U single point with density of states (26 atoms, 60 k-points, 616-point k-mesh for the density of states, spin-polarised): 6.5 min on 16 vCPUs (AMD EPYC)."]}}